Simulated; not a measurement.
{"formula": "Y3CuGeSe7", "space_group": "P6_3", "property": "lattice thermal conductivity", "of": {"temperature_K": 600}, "method": {"name": "the phonons' Boltzmann equation with three-phonon, four-phonon and isotope scattering, and wave-like tunnelling between branches, on forces from r²SCAN", "program": "The DFT code, phono3py 4.13 and FourPhonon 1.3, with our own scripts for the force constants", "known_error": "In our test of r²SCAN near 300 K on 7 crystals with such strongly damped phonons, it was typically a factor of 1.4 from the measured value, and mostly too low."}, "notes": ["The crystal is taken as perfectly ordered, and any mixing of its elements on one kind of site, as in a solid solution, would usually lower the conductivity, and greatly if their masses differ widely.", "The conductivity is a mean over directions, for the perfect lattice as it is at 0 K, whether or not that survives to this temperature.", "The force constants were fitted to the forces in 58 randomly displaced supercells, with Born charges found by perturbation theory with r²SCAN.", "The strongest bonds set the cubic forces' share, which says little of a loosely held atom.", "The carriers' medians are weighted by the heat that each mode carries, and that of the free path needn't be the product of the other two. These medians follow whichever modes still carry the heat, so more scattering can raise them.", "Branches are counted from the lowest at each wavevector.", "The phonons' mesh has 225 wavevectors, and a listed mode's share of the heat is that of all its equivalent wavevectors together. The modes nearest Γ also stand for the longer waves that the mesh misses, so their shares, and those of the lowest frequencies, depend on the mesh.", "Tunnelling between branches is in the conductivity, and is left out of the shares of the heat and of the medians.", "An element's sites are numbered in the order in which the structure lists them.", "Wavevectors q are in the reciprocal axes of the conventional cell.", "The remaining notes are on the crystal's structure and ground state.", "r²SCAN puts Cu's and Ag's filled d levels too high, so such a compound's gap is typically 0.6 to 1.1 eV too narrow, and can close."], "caution": "Some of these results are doubtful; see the notes after them.", "values": {"conductivity_W_per_m_K": 0.8, "conductivity_by_axis_W_per_m_K": {"a": 0.81, "b": 0.81, "c": 0.79}, "isotopically_pure_conductivity_W_per_m_K": 0.81, "conductivity_in_100_nm_grains_W_per_m_K": 0.72, "conductivity_by_axis_within_one_100_nm_grain_W_per_m_K": {"a": 0.72, "b": 0.72, "c": 0.71}, "frequency_below_which_heat_is_carried_in_100_nm_grains_cm-1": {"50%": 35, "90%": 112}, "percent_of_heat_by_the_lowest_three_branches_in_100_nm_grains": 67, "lattice_thermal_diffusivity_mm2_per_s": 0.46, "isochoric_heat_capacity_MJ_per_m3_K": 1.74, "heat_carriers": {"median_free_path_nm": 12, "median_speed_km_per_s": 2.2, "median_lifetime_ps": 4.6, "percent_of_heat_capacity_that_carries_half_the_heat": 0.44}, "frequency_below_which_heat_is_carried_cm-1": {"50%": 32, "90%": 101}, "percent_of_heat_by_frequency_cm-1": {"0 to 20": 21, "20 to 40": 46, "40 to 60": 12, "60 to 80": 8, "80 to 100": 3, "100 to 120": 3, "120 to 140": 3, "over 140": 5}, "percent_of_heat_by_branch": {"1": 23, "2": 24, "3": 24, "4": 4, "5": 2, "6": 2, "7 to 72": 21}, "modes_that_carry_the_most_heat": [{"branch": 3, "at": "q = (1/5, 0, 0)", "equivalent_wavevectors": 6, "frequency_cm-1": 32, "speed_km_per_s": 4.0, "lifetime_ps": 8.2, "percent_of_heat": 10.1}, {"branch": 3, "at": "q = (1/5, 0, 1/9)", "equivalent_wavevectors": 12, "frequency_cm-1": 39, "speed_km_per_s": 3.7, "lifetime_ps": 4.6, "percent_of_heat": 7.7}, {"branch": 1, "at": "q = (1/5, 0, 0)", "equivalent_wavevectors": 6, "frequency_cm-1": 18, "speed_km_per_s": 2.4, "lifetime_ps": 14, "percent_of_heat": 6.1}, {"branch": 2, "at": "q = (1/5, 0, 1/9)", "equivalent_wavevectors": 12, "frequency_cm-1": 23, "speed_km_per_s": 2.3, "lifetime_ps": 9.0, "percent_of_heat": 5.8}, {"branch": 2, "at": "q = (1/5, 0, 0)", "equivalent_wavevectors": 6, "frequency_cm-1": 19, "speed_km_per_s": 2.3, "lifetime_ps": 14, "percent_of_heat": 5.7}, {"branch": 1, "at": "q = (1/5, 0, 1/9)", "equivalent_wavevectors": 12, "frequency_cm-1": 18, "speed_km_per_s": 1.8, "lifetime_ps": 10, "percent_of_heat": 4.0}, {"branch": 3, "at": "q = (0, 0, 1/9)", "equivalent_wavevectors": 2, "frequency_cm-1": 21, "speed_km_per_s": 3.3, "lifetime_ps": 16, "percent_of_heat": 3.7}, {"branch": 2, "at": "q = (0, 0, 1/9)", "equivalent_wavevectors": 2, "frequency_cm-1": 14, "speed_km_per_s": 2.3, "lifetime_ps": 24, "percent_of_heat": 2.6}], "heat_capacity_weighted_anharmonic_linewidth_percent_of_frequency": 5.6, "that_linewidth_without_four_phonon_scattering_percent": 2.9, "cubic_forces_at_classical_thermal_displacements_percent_of_harmonic": 25, "four_phonon_percent_of_heat_carrying_phonons_scattering": 15, "tunnelling_percent_of_conductivity": 37}, "structure": {"cell": {"a": 10.267, "c": 6.18}, "sites": [["Y", "6c", 0.1406, 0.3573, 0], ["Cu", "2a", 0, 0, 0.4282], ["Ge", "2b", "1/3", "2/3", 0.5832], ["Se", "2b", "1/3", "2/3", 0.2038], ["Se", "6c", 0.0938, 0.5724, 0.7456], ["Se", "6c", 0.1064, 0.2615, 0.4491]], "relaxed_in": "r²SCAN", "starting_structure": "a calculated one from the Materials Project"}, "ground_state": {"method": "r²SCAN", "program": "dft", "energy_above_hull_meV_per_atom": 9, "magnetic_order": "none"}, "notes_on_the_results": {"notes": ["The conductivity would be 14% higher without four-phonon scattering, and unchanged in the relaxation-time approximation.", "Our own correction for the longest sound waves, which phono3py's mesh samples poorly, gives 12% of the conductivity.", "The grains' walls are taken to scatter every phonon. The conductivity in grains includes 0.30 W/(m K) of tunnelling, which was calculated again with the walls' scattering added to the modes' widths. The values by axis within one grain include tunnelling.", "Tunnelling isn't calculated again for the mean values without four-phonon scattering and with one isotope of each element, but is held at 0.30 W/(m K).", "By the fitted force constants, the lowest optical mode at Γ is 43 cm⁻¹, moving the atoms mostly perpendicular to c, with 52% of its kinetic energy on Y and 45% on Se (27% on Se3 and 17% on Se2); and the lowest mode of the waves that double the cell, at M, is 39 cm⁻¹, moving the atoms mostly perpendicular to c, with 54% of its kinetic energy on Se (26% on Se3 and 24% on Se2) and 33% on Y. Under 40 cm⁻¹ the fit can be off by tens of cm⁻¹, and can hide a weak instability. A mode can be low because its atoms are heavy, so these shares needn't show which atom is held most loosely.", "At 600 K its phonons are strongly damped. Heat then also shifts their frequencies, which is left out, and can change the value by a third or more.", "A separate calculation of its harmonic spectrum, by frozen waves, found no imaginary mode at its own wavevectors."]}, "run_times": {"this_property": ["Drawing of randomly displaced supercells: 3 s on 4 vCPUs (AMD EPYC).", "r²SCAN single point, 62 runs: from 15 s (72 atoms, 3 k-points) to 2.0 min (120 atoms, 9 k-points) on 16 vCPUs (AMD EPYC), summing to 40 min.", "r²SCAN DFPT permittivity and Born charges with their ground state (24 atoms, 45 k-points, further k-points of its own for the field's response): 85 s on 16 vCPUs (AMD EPYC).", "phono3py and FourPhonon, phonon Boltzmann transport with three-phonon scattering and randomly sampled four-phonon processes, after a fit of force constants to given forces (24 atoms, 225 three-phonon q-points): 4.7 min on 16 vCPUs (AMD EPYC).", "Together these used 12 vCPU-hours."]}}